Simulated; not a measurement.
{"formula": "FrAg3O2", "space_group": "P-3m1", "property": "relaxed structure and formation energy", "method": {"name": "r²SCAN+rVV10", "program": "dft", "known_error": "On compounds with a large volume per atom in our tests, it missed measured formation enthalpies by 0.06 eV per atom and volumes by 1.7% on average."}, "notes": ["A learned potential took the relaxation's first steps, and DFT finished it. No distortion of lower symmetry was looked for, except any that an order of spins or orbitals brings, so the crystal may be unstable against one.", "The values with spin–orbit coupling rest on a further run, with no atom moved. All the others leave it out.", "The hull is built from a list of measured and predicted phases of these elements, in the same method. Most of those were relaxed by a learned potential and then loosely by DFT, which in a few left the potential's cell as it was.", "The formation energy is relative to bcc Fr (a calculated form, as the solid has never been made), fcc Ag and O₂ molecules.", "Our list of phases has no other structure of this formula, so none was compared.", "Nearly all the compounds of Fr from which the hull is built are copies of like elements' compounds, so a missing competing phase is likelier than usual.", "Francium has no stable isotope, so this crystal is radioactive.", "r²SCAN+rVV10 puts Cu's and Ag's filled d levels too high, so such a compound's gap is typically 0.8 to 1.5 eV too narrow, and can close."], "values": {"formation_energy_eV_per_atom": -0.435, "energy_above_hull_meV_per_atom": 73, "band_gap_eV": 1.56, "gap_is_direct": false, "least_direct_gap_eV": 1.75, "density_g_per_cm3": 6.67, "volume_Å3_per_atom": 24.02, "magnetic_order": "none", "formation_energy_with_spin_orbit_eV_per_atom": -0.437, "band_gap_with_spin_orbit_eV": 1.53, "least_direct_gap_with_spin_orbit_eV": 1.72, "dimensions_of_bonding": 3, "is_polar": false, "nearest_neighbours_Å": {"Ag–O": 2.07, "Fr–O": 3.53}, "neighbours": {"Fr": "6 O at 3.53 Å", "Ag": "2 O at 2.07 Å (180° apart) and 4 Ag at 2.84 Å", "O": "3 Ag at 2.07 Å and 3 Fr at 3.53 Å [OAg₃Fr₃ octahedron, angles 82 to 107°]"}, "shortest_distances_of_other_pairs_Å": {"Fr–Ag": 3.84}, "lowest_mixture_of_other_formulas": [{"formula": "Ag3O", "space_group": "P-31m", "share_of_atoms": 0.444, "formation_energy_eV_per_atom": -0.144, "structure_is_from": "the Materials Project"}, {"formula": "FrAgO", "space_group": "I4/mmm", "share_of_atoms": 0.333, "formation_energy_eV_per_atom": -0.835, "structure_is_by_analogy": true}, {"formula": "FrAgO2", "space_group": "Cmcm", "share_of_atoms": 0.222, "formation_energy_eV_per_atom": -0.746, "structure_is_by_analogy": true}], "energy_above_that_mixture_meV_per_atom": 73}, "structure": {"cell": {"a": 5.67, "c": 5.177}, "sites": [["Fr", "1a", 0, 0, 0], ["Ag", "3f", 0.5, 0, 0.5], ["O", "2d", "1/3", "2/3", 0.254]], "relaxed_in": "r²SCAN+rVV10", "before_relaxation": {"source": "a guess, made by putting other elements into another crystal's structure, with its cell estimated from like compounds, by learned potentials and a fit to DFT's volumes", "space_group": "P-3m1", "cell": {"a": 5.679, "c": 5.662}, "sites": [["Fr", "1a", 0, 0, 0], ["Ag", "3f", 0.5, 0, 0.5], ["O", "2d", "1/3", "2/3", 0.267]]}}, "notes_on_the_results": {"notes": ["The relaxed crystal is itself among the listed phases, one built by analogy with a form of CsCu₃O₂.", "No moments survive from a start with parallel spins.", "The band gap is indirect, from A to Γ. The least direct gap lies at a point near k = (0, 0, 0.06). Here k is in the reciprocal axes of the conventional cell."]}, "run_times": {"relaxation_and_ground_state": ["The learned potential PET-MAD, first guess at the structure, which DFT may not use (6 atoms): 14 s on 4 vCPUs (Intel Xeon).", "r²SCAN+rVV10 single point, 3 runs (6 atoms): from 8 s (48 k-points) to 20 s (80 k-points, spin-polarised) on 4 vCPUs (Intel Xeon), summing to 45 s.", "r²SCAN+rVV10 relaxation (6 atoms, 80 k-points, 7 steps): 79 s on 4 vCPUs (Intel Xeon).", "r²SCAN+rVV10 single point with band energies, 2 runs (6 atoms, 80 k-points): 13 s (bands at 75 k-points) and 14 s (bands at 6 k-points) on 4 vCPUs (Intel Xeon).", "r²SCAN+rVV10+SOC single point with band energies (6 atoms, 48 k-points, bands at 9 k-points): 32 s on 4 vCPUs (Intel Xeon).", "Together these used 13 vCPU-minutes."]}}